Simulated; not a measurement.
{"formula": "InGa3As4", "space_group": "P-43m", "property": "barrier to an ion's migration", "of": {"ion": "As", "charge": -3, "mechanism": "vacancy", "path": "the easiest"}, "method": {"name": "r²SCAN+rVV10 in a supercell, on paths from nudged elastic bands in the learned potential PET-MAD", "program": "The DFT code, with UPET 0.3.1 and ASE 3.30 for the paths", "known_error": "Ions with a charge of over 2, whose supercells err more, weren't tested against measurements, but plain r²SCAN missed 15 measured barriers of other vacancies by 0.12 eV on average."}, "caution": "The crystal's structure or ground state is in some doubt; see the notes after the results.", "values": {"barrier_eV": null}, "structure": {"cell": {"a": 5.757}, "sites": [["In", "1a", 0, 0, 0], ["Ga", "3c", 0, 0.5, 0.5], ["As", "4e", 0.2596, 0.2596, 0.2596]], "relaxed_in": "r²SCAN+rVV10", "starting_structure": "an ordered model of a disordered alloy, made by putting other elements into a structure from the Materials Project or the Crystallography Open Database and relaxing it with the learned potential PET-OMat"}, "ground_state": {"method": "r²SCAN+rVV10", "program": "dft", "energy_above_hull_meV_per_atom": 20, "magnetic_order": "none"}, "notes_on_the_results": {"notes": ["No barrier is given, since with the charge of As as a simple ion, the vacancy's supercell has no gap left, so either that isn't its charge or the supercell is too small.", "The search ran in the learned potential PET-MAD, in a supercell of 64 atoms that repeats every 11.5 Å, with the crystal's lattice held. The vacancy is made by removing As³⁻, against a uniform background charge. A real vacancy may take a lower charge than that.", "Energies are counted from the vacancy's lowest form, and the potential's values, in the same supercell, are in brackets. Those come from structures that the potential relaxed and DFT didn't. The hop calculated in r²SCAN+rVV10 is one of 4.07 Å along ⟨110⟩, with its saddle at 1.29 eV (2.10).", "DFT's steps broke off before they had settled the saddle at 1.29 eV, so that energy is only the last step's, and is no result. The potential's own energies, on structures that it relaxed and DFT didn't, give 2.10 eV in this supercell. Taken as they stand, DFT's give a path in all three directions at 1.29 eV. That figure comes from a run that broke down, so it is no result.", "In the supercell the potential has 2.10 eV for the saddle that limits its own easiest path, and on the same structures, with no atom moved, a second potential, PET-OMat, has 1.66 eV.", "The remaining notes are on the crystal's structure and ground state.", "At its size, the gap in r²SCAN+rVV10 is typically 20 to 40% too narrow, by our tests, and can be under half the real one."]}, "run_times": {"this_property": ["The learned potential PET-MAD, relaxations and nudged elastic bands for a vacancy's hops (63 atoms, at least 4 paths, minima and saddles relaxed again with 255 atoms): 3.2 min on 16 vCPUs (Intel Xeon).", "The learned potential PET-MAD, finite-difference Hessian to precondition DFT's steps, 2 runs (63 atoms): 56 to 57 s each on 4 vCPUs (AMD EPYC).", "r²SCAN+rVV10 single point, 13 runs (63 atoms, 4 k-points, charged cell): 15 to 24 s each on 16 vCPUs, summing to 4.6 min.", "Together these used 2.2 vCPU-hours."]}}